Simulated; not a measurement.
{"formula": "KI2", "space_group": "C2/m", "property": "relaxed structure and formation energy", "method": {"name": "r²SCAN+rVV10", "program": "our DFT code"}, "notes": ["A learned potential took the relaxation's first steps, and DFT finished it. No distortion of lower symmetry was looked for, except any that an order of spins or orbitals brings, so the crystal may be unstable against one.", "The values with spin–orbit coupling rest on a further run, with no atom moved. All the others leave it out. In our tests on six compounds, our DFT code and VASP differed by 0.01 eV per atom on average in the coupling's effect on the formation energy.", "The hull is built from a list of measured and predicted phases of these elements, in the same method. Most of those were relaxed by a learned potential and then loosely by DFT, which in a few left the potential's cell as it was.", "A label such as I1 counts that element's sites, in the structure's order.", "The formation energy is relative to bcc K and solid I₂.", "Our list of phases has no other structure of this formula, so none was compared.", "The gap of a halide in r²SCAN+rVV10 is typically 25 to 35% too narrow, by our tests.", "With spin–orbit coupling a gap in r²SCAN+rVV10 is usually too narrow, so it needn't be nearer the real one than the gap without."], "structure": {"cell": {"a": 23.361, "b": 4.81, "c": 4.922, "beta": 96.03}, "sites": [["K", "4i", 0.1599, 0, 0.1888], ["I", "4i", 0.3138, 0, 0.304], ["I", "4i", 0.4458, 0, 0.103]], "relaxed_in": "r²SCAN+rVV10", "before_relaxation": {"source": "a guess, made by putting other elements into another crystal's structure, and relaxing or resizing it with learned potentials", "space_group": "C2/m", "cell": {"a": 23.443, "b": 4.89, "c": 5.061, "beta": 97.18}, "sites": [["K", "4i", 0.1633, 0, 0.1791], ["I", "4i", 0.3166, 0, 0.3118], ["I", "4i", 0.4466, 0, 0.1004]]}}, "values": {"formation_energy_eV_per_atom": -1.115, "energy_above_hull_meV_per_atom": 27, "cohesive_energy_eV_per_atom": 2.39, "band_gap_eV": 1.97, "gap_is_direct": false, "least_direct_gap_eV": 1.98, "density_g_per_cm3": 3.54, "volume_Å3_per_atom": 45.83, "magnetic_order": "none", "formation_energy_with_spin_orbit_eV_per_atom": -1.103, "band_gap_with_spin_orbit_eV": 1.79, "least_direct_gap_with_spin_orbit_eV": 1.8, "dimensions_of_bonding": 3, "is_polar": false, "nearest_neighbours_Å": {"I–I": 2.82, "K–I": 3.47}, "neighbours": {"K": "7 I at 3.47 to 3.63 Å", "I1": "1 I at 3.34 Å and 5 K (2 at 3.47, 2 at 3.52 and 1 at 3.58 Å)", "I2": "2 I at 2.82 and 3.34 Å and 2 K at 3.63 Å"}, "lowest_mixture_of_other_formulas": [{"formula": "KI3", "space_group": "Pnma", "share_of_atoms": 0.667, "formation_energy_eV_per_atom": -0.867, "structure_is_by_analogy": true}, {"formula": "KI", "space_group": "Fm-3m", "share_of_atoms": 0.333, "formation_energy_eV_per_atom": -1.693, "structure_is_from": "the Materials Project"}], "energy_above_that_mixture_meV_per_atom": 27}, "notes_on_the_results": {"notes": ["The relaxed crystal is itself among the listed phases, one built by analogy with a form of KIBr.", "No moments survive from a start with parallel spins.", "The band gap is indirect, from a point near k = (1, 0.17, 0) to the zone-boundary point k = (1, 0, 0). At their nearest, the two edges' k-points lie 0.22 Å⁻¹ apart. The least direct gap lies at the zone-boundary point k = (1, 0, 0). Here k is in the reciprocal axes of the conventional cell."], "on_the_method": {"known_error": "On compounds with a large volume per atom in our tests, it missed measured formation enthalpies by 0.06 eV per atom and volumes by 1.7% on average. Its competing phases and elements may have used any of our builds. Put on one zero, their energies agreed within 0.13 meV per atom in nine of ten, but about one magnetic run in fifty ended in another state."}}, "run_times": {"relaxation_and_ground_state": ["The learned potential PET-MAD, first guess at the structure, which DFT may not use (6 atoms): 14 s on 4 vCPUs (Intel Xeon).", "Our DFT code, r²SCAN+rVV10 single point, 2 runs (6 atoms): 5 s (25 k-points) and 10 s (35 k-points, spin-polarised) on 4 vCPUs (AMD EPYC).", "Our DFT code, r²SCAN+rVV10 relaxation (6 atoms, 35 k-points, 9 steps): 16 s on 4 vCPUs (AMD EPYC).", "Our DFT code, r²SCAN+rVV10 relaxation (6 atoms, 160 k-points, 2 steps): 8 s on 16 vCPUs (AMD EPYC).", "Our DFT code, r²SCAN+rVV10 single point with band energies, 2 runs (6 atoms, 35 k-points): 19 s (bands at 37 k-points) and 34 s (bands at 77 k-points) on 4 vCPUs (Intel Xeon).", "Our DFT code, r²SCAN+rVV10+SOC single point with band energies, 2 runs (6 atoms, 25 k-points): 7 s (bands at 10 k-points) and 10 s (with a search for the band edges over many further k-points) on 16 vCPUs (AMD EPYC).", "Together these used 13 vCPU-minutes."]}}